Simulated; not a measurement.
{"formula": "Pd8AsP2", "space_group": "C2/m", "property": "electric field gradients and quadrupole couplings", "method": {"name": "r²SCAN", "program": "dft", "known_error": "In our tests on 74 crystals, 83 quadrupole couplings of various elements lay typically 10% from the measured ones, and within 25% four times in five, though small ones can be far off."}, "notes": ["The gradients are for atoms at rest. Vzz is the tensor's principal value of largest size. A coupling is the size of eQVzz/h, for the isotope's tabulated quadrupole moment Q (Stone, IAEA, INDC(NDS)-0833, 2021). A site's number counts its element's sites in the structure's order."], "caution": "Some of these results are doubtful; see the notes after them.", "values": {"sites": {"Pd1": {"Vzz_1e21_V_per_m2": null}, "Pd2": {"Vzz_1e21_V_per_m2": null}, "Pd3": {"Vzz_1e21_V_per_m2": null}, "Pd4": {"Vzz_1e21_V_per_m2": null}, "As": {"Vzz_1e21_V_per_m2": 7.54, "asymmetry": 0.11, "Vzz_axis": "at 79° to its shortest bond (to Pd)", "isotope": "75As", "quadrupole_coupling_size_MHz": 56.7, "highest_NQR_line_MHz": 28.4}, "P": {"Vzz_1e21_V_per_m2": 2.43, "asymmetry": 0.33}}}, "structure": {"cell": {"a": 14.733, "b": 4.011, "c": 5.915, "beta": 111.48}, "sites": [["Pd", "4i", 0.0897, 0, 0.4625], ["Pd", "4i", 0.18, 0, 0.9739], ["Pd", "4i", 0.3019, 0, 0.6749], ["Pd", "4i", 0.4598, 0, 0.1992], ["As", "2a", 0, 0, 0], ["P", "4i", 0.3241, 0, 0.3133]], "relaxed_in": "r²SCAN", "starting_structure": "a calculated one from the Alexandria database"}, "ground_state": {"method": "r²SCAN", "program": "dft", "energy_above_hull_meV_per_atom": 31, "magnetic_order": "none"}, "notes_on_the_results": {"notes": ["In 10²¹ V/m², Vzz comes out as −5.06 (asymmetry 0.24) at Pd1, +2.58 (asymmetry 0.77) at Pd2, +4.02 (asymmetry 0.06) at Pd3 and +5.65 (asymmetry 0.67) at Pd4. That isn't given as a value, since it's what is left of large parts that cancel, on which our codes have disagreed.", "By Löwdin's projections, As's p orbital along the axis of Vzz holds 1.16 electrons, and the two across it 1.20 each on average. These counts move charge from anions to cations, so they compare only between sites with like neighbours, and to about 0.03 electron. In our tests an imbalance of under 0.2 electron followed the gradient poorly.", "At P, a coarser mesh of k-points may change the gradient by up to a quarter, or by 0.04 × 10²¹ V/m² where it is small."]}, "run_times": {"this_property": ["r²SCAN single point with electric field gradients, 2 runs (11 atoms): 12 s (560 k-points) and 22 s (1,296 k-points) on 16 vCPUs (AMD EPYC).", "r²SCAN single point (11 atoms, 560 k-points): 17 s on 16 vCPUs (AMD EPYC).", "Together these used 14 vCPU-minutes."]}}